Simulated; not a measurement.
{"material": "amorphous Hf₇₇Al₂₃ oxynitride with 8% N", "family": "amorphous high-κ oxides", "design": {"base": "Hf", "second": "Al", "second_percent": 23, "third": null, "third_percent": 0, "fourth": null, "fourth_percent": 0, "nitrogen": 8}, "nominal_atomic_percent": {"Al": 8.18, "Hf": 27.38, "N": 5.16, "O": 59.29}, "method": "One cell of this glass, which learned potentials quenched from the melt and DFT then relaxed. One cell's values scatter about the glass's. Springs kept the hot anions from pairing. So fast a quench leaves more disorder than a real glass has, and the composition may really crystallise or unmix. VASP then calculated the cells in r²SCAN+rVV10 at one k-point, without spin. A cell counts as relaxed if no force is over 0.15 eV/Å. A learned potential proposes how the ions follow a strain or a field, and directions in which it slides are pinned. That can leave one cell's modulus a fifth too high. The moduli are Voigt's averages, an upper bound. Neighbours are counted within 1.32 times the cation's usual distance to its three nearest anions, and their means are over the cations. The mean bond length averages each kind of bond's median. The formation energy is from the elements' crystals and molecules, whose runs had their own cutoff and k-meshes, with no correction. The electrons' responses are plain r²SCAN's. The spectrum is of independent electrons on a finer mesh, with the empty bands raised by HSE06's shift. Tauc's line is fitted where α is 30,000 to 200,000 per cm, and no gap is given where it ends well below the cells' lowest transitions. The index is at 633 nm, from ε∞ in a finite field, with that spectrum's dispersion.", "check_against_measurements": {"summary": "Against measurements on dense films and bulk glasses of oxides and oxynitrides, this method's mean error, and its root-mean-square error in a change, were: density 1% low and 5% (45 cases); Young's modulus 18% low and 21% (29 cases); index 1% high and 3% (34 cases); dielectric constant κ 3% low and 37% (76 cases); Tauc gap 13% low and 23% (31 cases, and 1 with no value). Over amorphous materials of all sorts, they were 1% high and 2% for 50 bond lengths, and 1% high and 13% for 53 coordination numbers. No formation energy or thermal conductivity was compared.", "properties": {"density": {"bar": "met", "least_change_taken_as_resolved": "12%"}, "Young's modulus": {"bar": "missed, with an error in a change of 21% (23% among films), against a bar of 11% and 64% for predicting no change", "least_change_taken_as_resolved": "26%"}, "refractive index": {"bar": "missed, with an error in a change of 4.1% among films, against a bar of 3.5% and 19% for predicting no change", "least_change_taken_as_resolved": "7%"}, "dielectric constant κ": {"bar": "missed, with an error in a change of 37% (45% among films), against a bar of 15% and 90% for predicting no change", "least_change_taken_as_resolved": "57%"}, "Tauc gap": {"bar": "missed, with an error in a change of 23%, against a bar of 9% and 39% for predicting no change", "least_change_taken_as_resolved": "26%"}, "mean bond length": {"bar": "missed, with an error in a change of 2.7% among films, against a bar of 2% and 22% for predicting no change", "least_change_taken_as_resolved": "4%"}, "mean coordination number": {"bar": "missed, with an error in a change of 13% (15% among films), against a bar of 10% and 69% for predicting no change", "least_change_taken_as_resolved": "17%"}}}, "atoms_in_the_cell": {"Al": 9, "Hf": 27, "N": 5, "O": 60}, "density_g_per_cm3": 8.262, "youngs_modulus_gpa": 141.479, "mean_coordination": 5.806, "mean_bond_length_angstrom": 2.043, "formation_energy_ev_per_atom": -3.432, "static_dielectric_constant": 17.691, "refractive_index": 2.06, "tauc_gap_ev": 4.692, "bulk_modulus_gpa": 131.774, "shear_modulus_gpa": 53.548, "electronic_dielectric_constant": 4.111, "hse06_gap_between_levels_at_gamma_ev": 4.733, "failures": [], "structure_from_the_learned_potential": {"cubic_cell_side_angstrom": 10.727, "positions_angstrom": {"Al": [[6.105, 0.219, 9.946], [6.479, 6.479, 5.647], [10.435, 2.695, 7.531], [2.867, 2.905, 2.579], [0.89, 7.346, 6.006], [6.092, 8.473, 8.085], [8.868, 7.679, 4.131], [4.368, 1.209, 1.346], [0.401, 1.306, 10.188]], "Hf": [[0.409, 2.453, 4.544], [8.694, 0.209, 8.089], [7.908, 5.968, 0.895], [3.302, 10.14, 9.294], [4.021, 1.694, 5.969], [3.531, 8.687, 5.981], [7.067, 2.875, 5.97], [5.437, 5.141, 8.565], [1.146, 8.003, 0.846], [8.328, 9.059, 0.117], [7.393, 1.434, 2.308], [4.216, 4.925, 0.712], [3.129, 2.776, 9.441], [9.948, 7.718, 8.602], [0.491, 4.806, 9.732], [3.174, 6.379, 3.616], [10.698, 5.724, 3.257], [10.726, 10.097, 5.591], [2.058, 4.637, 6.492], [5.895, 4.287, 3.621], [6.894, 10.008, 5.254], [9.295, 5.32, 6.473], [2.974, 10.124, 3.295], [10.473, 10.465, 2.497], [4.846, 8.213, 0.611], [10.057, 2.979, 1.611], [7.992, 3.25, 9.305]], "N": [[9.601, 4.224, 8.491], [1.473, 6.786, 2.35], [10.165, 6.676, 5.007], [5.249, 9.32, 9.502], [7.488, 4.936, 5.459]], "O": [[10.03, 1.522, 8.885], [5.482, 9.119, 6.511], [7.235, 4.964, 9.948], [3.722, 1.511, 7.891], [9.945, 8.861, 1.283], [0.995, 0.402, 4.022], [9.607, 9.316, 3.982], [0.555, 6.895, 9.936], [1.55, 9.749, 1.924], [7.641, 9.196, 8.582], [4.887, 3.719, 9.928], [4.57, 1.0, 10.292], [5.161, 6.017, 4.513], [8.654, 10.273, 6.184], [9.838, 9.661, 9.416], [0.184, 1.21, 6.348], [7.288, 2.782, 3.881], [3.733, 4.506, 7.623], [9.891, 4.975, 0.899], [7.209, 1.197, 8.991], [6.102, 1.009, 6.008], [0.071, 8.679, 7.029], [3.819, 8.36, 3.909], [0.675, 6.05, 7.341], [3.83, 4.389, 2.834], [6.933, 10.573, 3.422], [2.331, 2.757, 5.406], [9.933, 3.894, 3.494], [6.585, 3.647, 7.824], [0.004, 3.781, 6.071], [2.818, 8.641, 10.573], [4.336, 10.058, 1.672], [1.415, 3.395, 8.221], [7.315, 7.923, 4.947], [8.645, 2.189, 6.992], [2.512, 4.792, 10.31], [9.471, 1.45, 3.145], [0.563, 3.01, 10.704], [7.2, 10.7, 0.625], [10.276, 0.865, 0.875], [8.709, 7.211, 10.187], [6.843, 7.872, 1.01], [5.685, 2.234, 1.914], [3.561, 10.617, 5.241], [8.846, 6.655, 2.685], [1.181, 2.752, 2.671], [3.523, 1.339, 3.017], [5.907, 6.801, 7.376], [4.907, 6.415, 10.113], [2.013, 0.891, 9.823], [3.298, 2.711, 0.882], [5.07, 3.262, 5.245], [1.551, 8.839, 5.082], [4.065, 6.741, 1.748], [1.687, 5.088, 4.414], [2.749, 9.25, 7.679], [8.644, 6.849, 7.46], [6.298, 5.053, 1.791], [8.266, 2.688, 0.698], [2.714, 6.754, 5.894]]}}, "structure_relaxed_by_dft": {"cubic_cell_side_angstrom": 10.698, "positions_angstrom": {"Al": [[6.093, 0.237, 9.922], [6.452, 6.469, 5.64], [10.42, 2.695, 7.521], [2.868, 2.904, 2.604], [0.883, 7.332, 5.968], [6.084, 8.459, 8.065], [8.838, 7.647, 4.113], [4.349, 1.198, 1.364], [0.402, 1.293, 10.17]], "Hf": [[0.403, 2.45, 4.532], [8.689, 0.221, 8.06], [7.882, 5.964, 0.878], [3.303, 10.127, 9.244], [4.002, 1.678, 5.953], [3.537, 8.637, 5.974], [7.034, 2.843, 5.955], [5.412, 5.129, 8.547], [1.147, 7.998, 0.827], [8.305, 9.035, 0.074], [7.37, 1.437, 2.299], [4.246, 4.895, 0.733], [3.125, 2.765, 9.438], [9.953, 7.66, 8.551], [0.507, 4.788, 9.734], [3.169, 6.358, 3.604], [10.668, 5.695, 3.212], [10.695, 10.078, 5.566], [2.045, 4.627, 6.473], [5.908, 4.291, 3.64], [6.879, 9.966, 5.223], [9.252, 5.299, 6.446], [2.946, 10.085, 3.311], [10.432, 10.416, 2.482], [4.827, 8.193, 0.613], [10.032, 2.961, 1.612], [7.969, 3.239, 9.274]], "N": [[9.584, 4.227, 8.481], [1.475, 6.781, 2.332], [10.133, 6.647, 4.979], [5.241, 9.308, 9.478], [7.445, 4.922, 5.404]], "O": [[9.995, 1.539, 8.88], [5.476, 9.104, 6.497], [7.208, 4.96, 9.908], [3.703, 1.473, 7.876], [9.911, 8.831, 1.263], [0.985, 0.408, 4.011], [9.574, 9.278, 3.971], [0.564, 6.863, 9.922], [1.542, 9.729, 1.914], [7.625, 9.2, 8.57], [4.895, 3.692, 9.905], [4.559, 1.01, 10.278], [5.13, 6.019, 4.516], [8.622, 10.273, 6.15], [9.847, 9.621, 9.368], [0.176, 1.208, 6.36], [7.282, 2.764, 3.882], [3.722, 4.479, 7.6], [9.9, 4.967, 0.926], [7.191, 1.206, 8.956], [6.075, 0.994, 5.99], [0.05, 8.653, 6.977], [3.819, 8.338, 3.909], [0.643, 6.06, 7.325], [3.828, 4.386, 2.841], [6.908, 10.533, 3.392], [2.326, 2.754, 5.393], [9.894, 3.866, 3.499], [6.574, 3.655, 7.784], [0.011, 3.779, 6.06], [2.818, 8.628, 10.534], [4.318, 10.028, 1.677], [1.411, 3.383, 8.197], [7.29, 7.899, 4.928], [8.628, 2.199, 6.977], [2.525, 4.759, 10.271], [9.438, 1.436, 3.14], [0.581, 2.987, 10.688], [7.194, 10.677, 0.619], [10.228, 0.861, 0.872], [8.698, 7.181, 10.132], [6.831, 7.838, 0.984], [5.659, 2.242, 1.927], [3.53, 10.574, 5.252], [8.809, 6.629, 2.669], [1.179, 2.749, 2.663], [3.509, 1.333, 3.04], [5.869, 6.793, 7.359], [4.894, 6.399, 10.091], [2.014, 0.886, 9.82], [3.29, 2.709, 0.902], [5.05, 3.249, 5.221], [1.554, 8.813, 5.041], [4.054, 6.724, 1.75], [1.67, 5.069, 4.383], [2.721, 9.204, 7.654], [8.595, 6.84, 7.411], [6.273, 5.043, 1.78], [8.233, 2.699, 0.697], [2.689, 6.72, 5.891]]}}, "run_times": ["melt and quench on the learned potential PET-MAD-S 1.6 (with VASP's single points, to correct its pressure), 6 runs (96 to 101 atoms): 4,363 to 7,320 s each on 4 vCPUs (AMD EPYC, Intel Xeon).", "r²SCAN+rVV10 relaxation in VASP, 6 runs (96 to 101 atoms): 264 to 994 s each on 16 vCPUs (AMD EPYC).", "r²SCAN response to a field in VASP, 4 runs (96 to 101 atoms): 843 to 2,108 s each on 16 vCPUs (AMD EPYC, Intel Xeon).", "r²SCAN+rVV10 force constants in VASP, 4 runs (96 to 101 atoms): 469 to 887 s each on 16 vCPUs (AMD EPYC, Intel Xeon).", "r²SCAN+rVV10 elastic constants in VASP, 6 runs (96 to 101 atoms): 659 to 1,488 s each on 16 vCPUs (AMD EPYC).", "HSE06 levels in VASP, 4 runs (96 to 101 atoms): 176 to 298 s each on 16 vCPUs (AMD EPYC, Intel Xeon).", "r²SCAN optical spectrum in VASP, 4 runs (96 to 101 atoms): 366 to 760 s each on 16 vCPUs (AMD EPYC, Intel Xeon)."]}